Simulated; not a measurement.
{"formula": "AgNbO3", "space_group": "Cmcm", "property": "electric field gradients and quadrupole couplings", "method": {"name": "r²SCAN", "program": "dft", "known_error": "In our tests on 74 crystals, 83 quadrupole couplings of various elements lay typically 10% from the measured ones, and within 25% four times in five, though small ones can be far off."}, "notes": ["The gradients are for atoms at rest. Vzz is the tensor's principal value of largest size. A coupling is the size of eQVzz/h, for the isotope's tabulated quadrupole moment Q (Stone, IAEA, INDC(NDS)-0833, 2021). A site's number counts its element's sites in the structure's order.", "The remaining notes are on the crystal's structure and ground state.", "A real form can lie above another if it is made at high pressure or temperature. DFT can also misrank two forms, as r²SCAN puts rutile above anatase, and hcp Co above bcc.", "r²SCAN puts Cu's and Ag's filled d levels too high, so such a compound's gap is typically 0.8 to 1.5 eV too narrow, and can close."], "caution": "Some of these results are doubtful; see the notes after them.", "values": {"sites": {"Ag1": {"Vzz_1e21_V_per_m2": 3.97, "asymmetry": 0.21}, "Ag2": {"Vzz_1e21_V_per_m2": 5.89, "asymmetry": 0.77}, "Nb": {"Vzz_1e21_V_per_m2": 0.43, "asymmetry": 0.65, "Vzz_axis": "at 46° to its shortest bond (to O)", "isotope": "93Nb", "quadrupole_coupling_size_MHz": 3.29, "highest_NQR_line_MHz": 0.53}, "O1": {"Vzz_1e21_V_per_m2": -0.5, "asymmetry": 0.83, "isotope": "17O", "quadrupole_coupling_size_MHz": 0.311, "highest_NQR_line_MHz": 0.084}, "O2": {"Vzz_1e21_V_per_m2": -0.87, "asymmetry": 0.1, "isotope": "17O", "quadrupole_coupling_size_MHz": 0.538, "highest_NQR_line_MHz": 0.161}, "O3": {"Vzz_1e21_V_per_m2": -0.61, "asymmetry": 0.51, "isotope": "17O", "quadrupole_coupling_size_MHz": 0.377, "highest_NQR_line_MHz": 0.108}}}, "structure": {"cell": {"a": 7.806, "b": 7.87, "c": 7.886}, "sites": [["Ag", "4c", 0, 0.0041, 0.25], ["Ag", "4c", 0, 0.5061, 0.25], ["Nb", "8d", 0.25, 0.25, 0], ["O", "8e", 0.209, 0, 0], ["O", "8f", 0, 0.2889, 0.0343], ["O", "8g", 0.2154, 0.7436, 0.25]], "relaxed_in": "r²SCAN", "starting_structure": "a calculated one from the Materials Project"}, "ground_state": {"method": "r²SCAN", "program": "dft", "energy_above_hull_meV_per_atom": 25, "magnetic_order": "none"}, "notes_on_the_results": {"notes": ["By Löwdin's projections, Nb's d orbitals hold 3.05 electrons, and dxy + dx²−y² − (dxz + dyz)/2 − dz² is 0.00, with z along the axis of Vzz. These counts move charge from anions to cations, so they compare only between sites with like neighbours, and to about 0.03 electron. A positive imbalance makes Vzz more positive, but uneven p orbitals, which aren't counted, often outweigh it.", "Where the asymmetry is near 1, Vzz's sign and axis say little.", "The remaining notes are on the crystal's structure and ground state.", "The crystal lies 25 meV per atom above another structure of this formula, one built by analogy in space group C2/m."]}, "run_times": {"this_property": ["r²SCAN single point with electric field gradients (20 atoms, 150 k-points): 19 s on 4 vCPUs (AMD EPYC).", "r²SCAN single point (20 atoms, 150 k-points): 20 s on 4 vCPUs (AMD EPYC).", "Together these used 2.6 vCPU-minutes."]}}